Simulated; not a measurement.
{"formula": "TaNbCu2Al2", "space_group": "Amm2", "property": "optical response and colour of a metal", "method": {"name": "r²SCAN", "program": "dft", "known_error": "In our tests on 21 metals, its reflectance near 633 nm missed the measured one by 4 percentage points in the median, but by 19 to 28 in copper, TiN and AuAl₂, and in an earlier test by 38 in VN."}, "notes": ["The spectrum is that of independent particles, without local fields or spin–orbit coupling. The free electrons' damping isn't calculated, but taken as 0.1 eV. The transitions between bands are smeared by 0.1 eV, and their lifetimes, which would smooth peaks and dips, are left out.", "A reflectance is a flat surface's at normal incidence, and the colour is that of its mirror reflection in daylight. They and ε are means over polarisations. The film is free-standing and has that mean ε, and the sunlight is AM1.5G. The sphere is far smaller than the wavelength, and a value for a range is a mean over photon energy.", "r²SCAN puts the filled d bands of Cu too high, so any transitions from them begin too low, in a true metal by some tenths of an eV.", "The lowest plasmon is taken as the first energy at which ε₁ rises through zero with an ε₂ under 2, or under 5 if that zero is sharp. The strongest peak of energy loss can lie far higher. Over 8 eV ε₁ often grazes zero, so the plasmon can be many eV wide, and another zero could have counted. Its energy hasn't been tested against measurement."], "structure": {"cell": {"a": 8.035, "b": 5.048, "c": 8.544}, "sites": [["Ta", "4c", 0.3115, 0, 0], ["Nb", "4c", 0.1831, 0, 0.3268], ["Cu", "2a", 0, 0, 0.8348], ["Cu", "2b", 0.5, 0, 0.5029], ["Cu", "4d", 0, 0.2391, 0.0747], ["Al", "4c", 0.2368, 0, 0.6587], ["Al", "4e", 0.5, 0.2419, 0.2578]], "relaxed_in": "r²SCAN", "starting_structure": "a calculated one, made by putting other elements into a structure from the Materials Project or the Crystallography Open Database and relaxing it with the learned potential PET-OMat"}, "values": {"unscreened_plasma_energy_of_free_electrons_eV": 2.33, "least_unscreened_plasma_energy_over_polarisations_eV": 1.95, "polarisation_of_plasmon_and_onset": "along a", "lowest_plasmon_eV": 18.23, "interband_onset_eV": null, "reflectance_percent": {"450 nm": 51, "550 nm": 55, "633 nm": 58, "650 nm": 59}, "permittivity_at_633_nm": {"ε1": -3.3, "ε2": 22}, "interband_ε2": {"0.5 eV": 66, "0.75 eV": 53, "1 eV": 51, "1.25 eV": 49, "1.5 eV": 33, "2 eV": 21, "3 eV": 12, "5 eV": 9.3}, "plasmonic_quality_−ε1/ε2_at_633_nm": 0.15, "colour_CIELAB": {"L*": 79, "a*": 0, "b*": 4, "C*": 4}, "sunlight_absorbed_by_an_opaque_piece_percent": 40, "daylight_through_a_10_nm_film_percent": 23, "width_of_hyperbolic_range_eV": 0.0, "absorption_of_a_small_sphere_in_water_um2_per_um3": {"400 to 700 nm": 16, "700 to 1350 nm": 3.8}, "mean_interband_ε2_from_800_to_2500_nm": 50}, "ground_state": {"method": "r²SCAN", "program": "dft", "energy_above_hull_meV_per_atom": 37, "magnetic_order": "none"}, "notes_on_the_results": {"notes": ["The free electrons' plasma energy is 2.33 eV (2.9 along a, 2.0 along b and 1.9 along c). The plasmon is given for light polarised along a, where the crystal conducts best. That polarisation's ε₁ first rises through zero at 0.44 eV, but with an ε₂ of 88 that is too damped to count as a plasmon. The lowest zero that is sharp, or has little loss, is the plasmon at 18.23 eV.", "For light polarised along a, the ε₂ of the transitions between bands is already over 1 at 0.3 eV, the lowest energy that is looked at, so no onset is given. A clear window, in which it stays under 1 just above the plasmon, is looked for only where the plasmon lies under 5 eV.", "At 633 nm, depending on the polarisation, it reflects 60% along a, 56% along b and 58% along c, a contrast of 4 points.", "The absorption of a small sphere of it in water has no strong, clear peak between 0.5 and 5 eV, but rises to 45 μm² per μm³ by 5 eV. The sphere's plasmon needs ε₁ near −3.5 and a small ε₂.", "From 5.86 eV to 6.71 eV, ε₁ is negative for one polarisation and positive for another, and that is the widest of several such stretches. But to count as hyperbolic it has to be larger in size than ε₂ in both, and no such range is 0.05 eV wide. Within that stretch it comes nearest at 6.46 eV, where ε is 0.81 + 8.5i along a, −0.06 + 9.0i along b and −0.89 + 9.4i along c."]}, "run_times": {"this_property": ["r²SCAN single point with independent-particle optics (12 atoms, 360 k-points, 180-point k-mesh for the optics, 146 bands, k·p interpolation between the k-points): 2.5 min on 4 vCPUs (AMD EPYC)."]}}